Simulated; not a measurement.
{"formula": "Sn3Sb4", "space_group": "P-43m", "property": "band gap under pressure", "method": {"name": "r²SCAN+rVV10, from cells of slightly less and more volume with the shape and atoms relaxed, at 0 K", "program": "dft", "known_error": "In our tests of r²SCAN on nine mostly stiff crystals without moments, the gap's dE/d ln V was on average 1.0 eV from the measured one and its dE/dP 7 meV per GPa, though a soft crystal's error per GPa can be many times that."}, "notes": ["The remaining notes are on the crystal's structure and ground state.", "The ground state's two gaps alone don't show whether spin–orbit coupling has inverted the bands."], "caution": "Some of these results are doubtful; see the notes after them.", "structure": {"cell": {"a": 6.211}, "sites": [["Sn", "3c", 0, 0.5, 0.5], ["Sb", "4e", 0.2126, 0.2126, 0.2126]], "relaxed_in": "r²SCAN+rVV10", "starting_structure": "a calculated one from the Alexandria database"}, "values": {"gap_slope_with_pressure_meV_per_GPa": -91.0, "gap_slope_with_log_volume_eV": 3.15, "least_direct_gap_slope_with_log_volume_eV": 2.3, "hydrostatic_bulk_modulus_GPa": 34.6}, "ground_state": {"method": "r²SCAN+rVV10", "program": "dft", "energy_above_hull_meV_per_atom": 49, "band_gap_eV": 0.13, "band_gap_with_spin_orbit_eV": 0.07, "magnetic_order": "none"}, "notes_on_the_results": {"notes": ["With 1% less and more volume (steps of 0.01 in ln V), and the shape and atoms relaxed, the pressure changes by +0.36 and −0.34 GPa, which is a bulk modulus of 34.6 GPa.", "The r²SCAN+rVV10 gap changes by −32 meV when squeezed and by +31 meV when stretched, so dE/d ln V is 3.15 eV and dE/dP is −91.0 meV per GPa.", "The least direct gap changes by −23 meV when squeezed and by +23 meV when stretched, so its dE/d ln V is 2.30 eV and its dE/dP is −66.3 meV per GPa.", "Spin–orbit coupling may invert the bands, and these values, which leave it out, could then be far off.", "The remaining notes are on the crystal's structure and ground state.", "In r²SCAN+rVV10, a gap as narrow as this crystal's is often half the real one, or less."]}, "run_times": {"this_property": ["r²SCAN+rVV10 relaxation in a fixed cell, 2 runs (7 atoms, 256 k-points): 25 s (3 steps) and 31 s (2 steps) on 4 vCPUs (Intel Xeon).", "r²SCAN+rVV10 relaxation in a fixed cell (7 atoms, 256 k-points, 3 steps): 12 s on 16 vCPUs (Intel Xeon).", "r²SCAN+rVV10 single point with band energies, 3 runs (7 atoms, 5×5×5 k-mesh, bands at 38 k-points): 14 to 25 s each on 4 vCPUs (Intel Xeon), summing to 53 s.", "Together these used 10 vCPU-minutes."]}}